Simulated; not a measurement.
{"material": "amorphous Al₂₅Zn₉Te₆₆ oxide", "family": "optical oxide films and glasses", "design": {"base": "Te", "second": "Zn", "second_percent": 9, "third": "Al", "third_percent": 25, "fourth": null, "fourth_percent": 0}, "nominal_atomic_percent": {"Al": 8.98, "O": 64.09, "Te": 23.7, "Zn": 3.23}, "method": "One cell of this glass, which learned potentials quenched from the melt and DFT then relaxed. One cell's values scatter about the glass's. Springs kept the hot anions from pairing. So fast a quench leaves more disorder than a real glass has, and the composition may really crystallise or unmix. VASP then calculated the cells in r²SCAN+rVV10 at one k-point, without spin. A cell counts as relaxed if no force is over 0.15 eV/Å. A learned potential proposes how the ions follow a strain or a field, and directions in which it slides are pinned. That can leave one cell's modulus a fifth too high. The moduli are Voigt's averages, an upper bound. Neighbours are counted within 1.32 times the cation's usual distance to its three nearest anions, and their means are over the cations. The mean bond length averages each kind of bond's median. The formation energy is from the elements' crystals and molecules, whose runs had their own cutoff and k-meshes, with no correction. The electrons' responses are plain r²SCAN's. The spectrum is of independent electrons on a finer mesh, with the empty bands raised by HSE06's shift. Tauc's line is fitted where α is 30,000 to 200,000 per cm, and no gap is given where it ends well below the cells' lowest transitions. The index is at 633 nm, from ε∞ in a finite field, with that spectrum's dispersion.", "check_against_measurements": {"summary": "Against measurements on dense films and bulk glasses of oxides and oxynitrides, this method's mean error, and its root-mean-square error in a change, were: density 1% low and 5% (45 cases); Young's modulus 18% low and 21% (29 cases); index 1% high and 3% (34 cases); dielectric constant κ 3% low and 37% (76 cases); Tauc gap 13% low and 23% (31 cases, and 1 with no value). Over amorphous materials of all sorts, they were 1% high and 2% for 50 bond lengths, and 1% high and 13% for 53 coordination numbers. No formation energy or thermal conductivity was compared.", "properties": {"density": {"bar": "met", "least_change_taken_as_resolved": "12%"}, "Young's modulus": {"bar": "missed, with an error in a change of 21% (23% among films), against a bar of 11% and 64% for predicting no change", "least_change_taken_as_resolved": "26%"}, "refractive index": {"bar": "missed, with an error in a change of 4.1% among films, against a bar of 3.5% and 19% for predicting no change", "least_change_taken_as_resolved": "7%"}, "dielectric constant κ": {"bar": "missed, with an error in a change of 37% (45% among films), against a bar of 15% and 90% for predicting no change", "least_change_taken_as_resolved": "57%"}, "Tauc gap": {"bar": "missed, with an error in a change of 23%, against a bar of 9% and 39% for predicting no change", "least_change_taken_as_resolved": "26%"}, "mean bond length": {"bar": "missed, with an error in a change of 2.7% among films, against a bar of 2% and 22% for predicting no change", "least_change_taken_as_resolved": "4%"}, "mean coordination number": {"bar": "missed, with an error in a change of 13% (15% among films), against a bar of 10% and 69% for predicting no change", "least_change_taken_as_resolved": "17%"}}}, "atoms_in_the_cell": {"Al": 8, "O": 64, "Te": 24, "Zn": 4}, "density_g_per_cm3": 4.982, "youngs_modulus_gpa": 51.132, "mean_coordination": 3.861, "mean_bond_length_angstrom": 1.897, "formation_energy_ev_per_atom": -1.565, "bulk_modulus_gpa": 35.726, "shear_modulus_gpa": 20.267, "failures": [], "structure_from_the_learned_potential": {"cubic_cell_side_angstrom": 11.332, "positions_angstrom": {"Al": [[0.949, 7.466, 0.391], [5.317, 4.537, 9.731], [3.292, 6.631, 2.204], [1.047, 8.671, 3.12], [10.779, 5.103, 10.211], [10.974, 1.19, 4.667], [8.513, 7.916, 8.717], [5.772, 8.44, 1.872]], "O": [[1.662, 7.391, 2.045], [10.625, 2.281, 8.861], [9.982, 2.957, 0.511], [1.557, 10.13, 2.425], [0.2, 1.361, 6.389], [0.03, 5.99, 0.276], [6.991, 2.693, 6.146], [10.297, 11.04, 10.267], [2.053, 1.565, 8.935], [8.794, 10.438, 6.489], [4.85, 3.925, 8.043], [9.727, 7.838, 7.482], [5.733, 9.91, 5.542], [3.838, 9.327, 3.595], [2.983, 2.728, 6.405], [10.644, 8.32, 3.149], [11.175, 6.172, 8.942], [2.26, 7.594, 10.588], [9.072, 4.589, 10.047], [9.266, 5.272, 6.841], [0.82, 1.453, 3.36], [1.464, 8.645, 4.823], [9.185, 1.418, 4.806], [7.817, 0.205, 0.291], [5.678, 10.241, 1.736], [4.391, 3.551, 10.831], [3.363, 0.659, 2.271], [2.993, 5.426, 6.329], [7.116, 7.999, 0.83], [4.081, 5.934, 9.348], [1.274, 7.89, 7.544], [5.51, 4.975, 2.984], [3.167, 3.592, 3.515], [3.557, 8.831, 8.669], [6.313, 5.85, 10.526], [11.121, 5.963, 4.452], [8.54, 6.811, 3.901], [10.937, 10.758, 4.483], [6.657, 5.788, 5.558], [0.32, 4.291, 2.539], [7.011, 2.118, 3.287], [11.032, 10.094, 7.828], [3.079, 5.145, 1.254], [7.052, 0.628, 8.325], [3.117, 11.168, 5.108], [4.56, 0.674, 7.754], [6.14, 7.965, 3.51], [4.39, 7.603, 1.303], [6.747, 3.336, 9.507], [5.383, 10.592, 10.267], [0.804, 3.922, 10.254], [10.821, 3.155, 4.77], [10.527, 11.307, 1.633], [2.158, 10.367, 7.093], [8.307, 9.62, 9.035], [2.247, 2.674, 0.903], [3.4, 6.328, 3.932], [8.742, 4.433, 2.837], [7.167, 7.091, 7.948], [0.496, 4.169, 7.087], [7.476, 3.046, 0.79], [0.044, 8.938, 0.23], [8.29, 9.675, 4.125], [8.858, 7.235, 10.29]], "Te": [[3.96, 3.398, 1.338], [1.278, 0.514, 1.81], [11.06, 6.535, 7.143], [4.318, 4.753, 4.531], [9.925, 9.433, 5.245], [10.068, 6.437, 2.911], [10.478, 2.893, 6.902], [4.394, 11.154, 3.61], [2.897, 4.129, 7.671], [8.872, 2.678, 2.154], [0.955, 4.322, 4.284], [5.722, 10.633, 8.276], [6.956, 8.553, 5.069], [4.097, 7.636, 10.126], [8.418, 2.802, 10.383], [7.393, 5.329, 7.206], [7.785, 6.338, 0.21], [7.335, 1.267, 4.962], [1.487, 9.405, 8.62], [6.0, 0.297, 0.436], [9.429, 11.012, 8.334], [9.816, 10.017, 0.462], [3.076, 9.205, 5.573], [0.726, 2.004, 10.136]], "Zn": [[2.549, 0.989, 7.037], [1.226, 4.431, 0.87], [7.222, 5.354, 3.699], [5.942, 2.293, 7.822]]}}, "structure_relaxed_by_dft": {"cubic_cell_side_angstrom": 11.501, "positions_angstrom": {"Al": [[0.971, 7.536, 0.433], [5.407, 4.623, 9.91], [3.341, 6.745, 2.243], [1.045, 8.772, 3.173], [10.965, 5.171, 10.374], [11.155, 1.228, 4.745], [8.625, 8.001, 8.783], [5.81, 8.607, 1.806]], "O": [[1.688, 7.493, 2.098], [10.849, 2.227, 8.968], [10.11, 2.998, 0.543], [1.526, 10.237, 2.451], [0.241, 1.348, 6.479], [0.077, 6.043, 0.271], [7.158, 2.719, 6.319], [10.457, 11.067, 10.406], [2.117, 1.678, 9.075], [8.968, 10.646, 6.593], [4.948, 3.968, 8.235], [9.894, 7.925, 7.591], [5.856, 10.102, 5.499], [3.841, 9.521, 3.677], [3.101, 2.715, 6.56], [10.819, 8.396, 3.237], [11.311, 6.258, 9.091], [2.272, 7.662, 10.787], [9.256, 4.649, 10.228], [9.449, 5.343, 7.03], [0.742, 1.411, 3.35], [1.501, 8.828, 4.876], [9.373, 1.552, 4.926], [7.872, 0.14, 0.291], [5.66, 10.406, 1.677], [4.555, 3.652, 11.089], [3.31, 0.659, 2.418], [3.128, 5.422, 6.424], [7.111, 8.154, 0.712], [4.108, 5.988, 9.555], [1.206, 7.997, 7.618], [5.55, 5.078, 3.001], [3.131, 3.769, 3.67], [3.498, 8.832, 8.78], [6.416, 5.966, 10.627], [11.079, 5.999, 4.523], [8.556, 6.95, 3.734], [11.039, 10.953, 4.569], [6.93, 5.814, 5.577], [0.394, 4.381, 2.621], [7.18, 2.304, 3.447], [11.185, 10.237, 7.936], [3.115, 5.238, 1.307], [7.116, 0.665, 8.508], [3.201, 11.333, 5.233], [4.616, 0.696, 7.929], [6.239, 8.235, 3.451], [4.413, 7.733, 1.329], [6.887, 3.432, 9.692], [5.446, 10.773, 10.396], [0.773, 3.94, 10.413], [11.154, 3.188, 4.88], [10.715, 11.402, 1.598], [2.186, 10.487, 7.216], [8.428, 9.719, 9.072], [2.304, 2.769, 0.881], [3.491, 6.477, 3.986], [8.881, 4.513, 2.794], [7.318, 7.134, 7.992], [0.574, 4.17, 7.272], [7.609, 3.065, 0.796], [0.003, 8.974, 0.271], [8.458, 9.81, 4.232], [8.922, 7.367, 10.395]], "Te": [[3.981, 3.498, 1.366], [1.265, 0.453, 1.854], [11.188, 6.589, 7.288], [4.382, 4.89, 4.581], [10.069, 9.631, 5.374], [10.178, 6.567, 2.936], [10.753, 2.892, 7.034], [4.418, 11.333, 3.684], [3.0, 4.142, 7.774], [9.011, 2.748, 2.159], [0.955, 4.499, 4.37], [5.802, 10.855, 8.44], [7.034, 8.72, 5.039], [4.077, 7.712, 10.263], [8.545, 2.895, 10.557], [7.557, 5.382, 7.264], [7.843, 6.517, 0.16], [7.521, 1.372, 5.057], [1.49, 9.484, 8.697], [6.066, 0.292, 0.417], [9.587, 11.114, 8.484], [9.99, 10.105, 0.459], [3.109, 9.377, 5.629], [0.76, 2.04, 10.258]], "Zn": [[2.633, 0.973, 7.212], [1.227, 4.479, 0.898], [7.318, 5.368, 3.679], [6.065, 2.36, 7.979]]}}, "run_times": ["melt and quench on the learned potential PET-MAD-S 1.6 (with VASP's single points, to correct its pressure), 6 runs (98 to 103 atoms): 4,804 to 7,958 s each on 4 vCPUs (AMD EPYC, Intel Xeon).", "r²SCAN+rVV10 relaxation in VASP, 6 runs (98 to 103 atoms): 884 to 2,756 s each on 16 vCPUs (AMD EPYC, Intel Xeon).", "r²SCAN response to a field in VASP, 4 runs (98 to 103 atoms): 716 to 1,842 s each on 16 vCPUs (AMD EPYC, Intel Xeon).", "r²SCAN+rVV10 force constants in VASP, 4 runs (98 to 103 atoms): 940 to 1,169 s each on 16 vCPUs (AMD EPYC, Intel Xeon).", "r²SCAN+rVV10 elastic constants in VASP, 6 runs (98 to 103 atoms): 1,829 to 2,573 s each on 16 vCPUs (AMD EPYC, Intel Xeon).", "HSE06 levels in VASP, 4 runs (98 to 103 atoms): 194 to 229 s each on 16 vCPUs (AMD EPYC).", "r²SCAN optical spectrum in VASP, 4 runs (98 to 103 atoms): 561 to 798 s each on 16 vCPUs (AMD EPYC, Intel Xeon)."]}